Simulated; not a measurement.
{"subject": "A step of wet etching: the Ge–Ge bond of Ge(GeH₃)₃–GeH₃, attacked in water by H₂O₂, as an oxidant, with 3 further water molecules", "context": "The cluster is a free molecule that stands for one site of germanium, with no lattice to hold it. The etchant is met in peroxide baths. Clusters and etchants are crossed systematically, so this needn't be a workable etch, and one step's rate isn't a film's etch rate.", "cluster_smiles": "[GeH3][Ge:1]([GeH3])([GeH3])[GeH3:2]", "etchant_smiles": "[OH:3][OH:4]", "numbered_atoms": "1 is the centre, 2 leaves it, and 3 or an atom like it attacks, and parts from 4. Protons on N, O, S and halogens are free to move, so the names are of the starting forms.", "total_charge": 0, "method": {"search": "A learned potential (OrbMol-v2), with a correction for the solvent that we fitted to DFT, searched at random for the complexes, intermediates and saddles, with protons passing directly or by way of the other molecules. It kept only paths on which the named etchant breaks the named bond, though a water may bind the centre too, and which leave the cluster's other bonds whole. So an attack by another of the molecules, on another bond or on a capping group may be faster. Most of that search ran on a quicker network that we taught to copy the potential, which then refined the lowest. A further search sought only a 1,2-shift, in which the oxidant's O binds one end of the bond, and the other end moves on to it as the oxidant splits. All structures are closed shells, so no path by way of radicals, or of the solid's own electrons and holes, was searched.", "structures_and_vibrations": "B3LYP-D4 in PySCF, in a C-PCM continuum of water with SMD's radii (but at least 2 Å for metals), then converged the lowest candidates, followed each saddle downhill to both its ends by relaxations in short steps, and gave the vibrations, by differences of its forces. Its basis is def2-SVP on H to F, and def2-TZVP on heavier atoms without the main groups' f functions, with diffuse functions on N, chalcogens and halogens. Every structure, vibration and energy here is from DFT or beyond. ", "energies": "Final energies are single points by PySCF, in the def2-TZVPD basis with density fitting, in SMD's continuum of water at 25 °C, with SMD18's radii for Br and I and at least 2 Å for each metal. Elements past Kr have def2's scalar-relativistic core potentials, and there is no other relativity, no spin–orbit coupling and no counterpoise correction. The second continuum is C-PCM, with 1.2 times the van der Waals radii (1.32 Å for H, and at least 2.4 Å for metals) and no surface tensions. The values in a vacuum are on the same structures. There most ions with two or more negative charges don't bind their last electrons, which only the basis holds in.", "charges_and_bond_orders": "Charges, Wiberg's bond orders (both in intrinsic atomic orbitals) and frontier levels are ωB97M-V's in SMD. Atoms are numbered by their lines in that point's own structure, and angles are in degrees.", "free_energies": "A free energy adds to each method's energy the zero-point and thermal terms of a rigid rotor and harmonic oscillator, with Grimme's free-rotor entropy for soft modes, at 1 mol/L. Each state is the lowest arrangement that was found for it, with no symmetry number or entropy of conformers, so values are for one bond. Changes of conformer and of hydrogen bonds, the moves of protons away from an intermediate's centre or within the reactants' and products' complexes, and a metal's uptake of water are all taken to be fast.", "barriers_and_rates": "The barrier is the largest rise in free energy along the path, from the separate reactants, their complex, or any intermediate that is reached before that rise's top. B3LYP-D4, with estimated thermal terms, judges which minima off the path are so reached. But where such a minimum seemed deep enough to raise the barrier, and its way in lay within about 30 kJ/mol of that top, ωB97M-V at 25 °C settles it for all methods. Every method's barrier is along the path that is lowest by ωB97M-V, which needn't be its own lowest. Rates are Eyring's, with no tunnelling or recrossing. The continuum is that of pure water at 25 °C at every temperature, which is a rough stand-in for a hot or concentrated bath, and its own entropy is counted in the energy. Bringing molecules together costs a gas's entropy here, so a barrier from the separate reactants probably grows too fast with temperature, by roughly 15 kJ/mol in 100 K, and these rates give no reliable activation energy."}, "known_errors": "These calculations missed their check against measurements, in every method. On 31 measured rates of molecules in water, ωB97M-V's barriers are 13 kJ/mol (17%) off on average, which is over a hundredfold in rate. It orders 49 of 53 clearly different pairs of molecules' rates rightly, but its differences are about as far off as the measured ones are large. Against 19 etch rates of Si, Ge and their compounds, each taken as one site's barrier, it's 27 kJ/mol (30%) off, and orders only 16 of 21 clear pairs rightly, so it doesn't predict selectivities. Its 22 activation energies are 30 kJ/mol (51%) too low on average. No molecule tested an oxidation, fluoride's attack on Si, or any bond of Si or Ge but Si–O, and nothing tested HfO₂, ZrO₂, a low-k film or any III–V compound but AlN. For bonds of Ge, ωB97M-V rightly makes SiGe slower than Si in TMAH, but with a barrier 40 kJ/mol (46%) too high. That of Ge in H₂O₂ is 57 (83%) too high, which wrongly makes it slower than Si there, though it really etches far faster. In our oxidations by peroxides, ωB97M-V is on average 14 kJ/mol (about 12% of the barrier) above CCSD(T) at 100 highest saddles whose O–O is over 1.7 Å, by up to 49, but on average level with it at 292 shorter ones. So a barrier with a long O–O is probably too high, and its choice between two mechanisms with unlike O–O lengths is unreliable. The products' complex is the lowest oxidised form that was found, which may lie further steps beyond the last saddle. In our own tests, three new searches in place of the one, with an earlier and less thorough way of following them up, moved 102 barriers by 4 kJ/mol (6%) on average, 13 of them by over 10, and by at most 26. Converging and vibrating the structures again in a triple-zeta basis on every atom moved 21 smaller cases' barriers by 1.2 kJ/mol (1.4%) on average, and by at most 4. The forces leave out the grid's response. Adding it, on a finer grid, moved 34 structures' free energies by 0.3 kJ/mol on average (0.4% of a typical barrier), and by at most 3.", "separate_reactants": {"about": "The zero of every level is the cluster alone at 1 mol/L, and the etchant together with its waters at 1 mol/L, each in the continuum.", "cluster": {"centre": "Ge2", "centre's_charge": -0.1, "centre's_neighbours": [{"atoms": "Ge2–Ge5", "group": "GeH₃, which leaves", "length_ang": 2.438, "bond_order": 0.98, "charge": 0.29}, {"atoms": "Ge2–Ge1", "group": "GeH₃", "length_ang": 2.438, "bond_order": 0.98, "charge": 0.29, "angle_from_the_leaving_atom": 110}, {"atoms": "Ge2–Ge3", "group": "GeH₃", "length_ang": 2.438, "bond_order": 0.98, "charge": 0.29, "angle_from_the_leaving_atom": 110}, {"atoms": "Ge2–Ge4", "group": "GeH₃", "length_ang": 2.438, "bond_order": 0.98, "charge": 0.29, "angle_from_the_leaving_atom": 109}], "highest_filled_eV": -9.221, "lowest_empty_eV": 1.117}, "etchant_with_its_waters": {"molecules": "H₂O₂ + 3 H₂O", "highest_filled_eV": -10.452}}, "mechanism": "oxidation in one step", "lowest_path_found": [{"point": "the reactants' complex", "molecules": "Ge₅H₁₂ + H₂O₂ + 3 H₂O", "free_energy_at_25_C_kJ_per_mol": {"ωB97M-V": 26.5, "PBE0-D3(BJ)": 25.0, "r²SCAN-D4": 26.6, "LC-ωPBE-D3(BJ)": 24.9, "ωB97M-V in C-PCM": 46.6}, "energy_without_thermal_terms_by_ωB97M-V_kJ_per_mol": -26.5, "centre": "Ge2", "centre's_charge": -0.1, "centre's_neighbours": [{"atoms": "Ge2–Ge5", "group": "GeH₃, which leaves", "length_ang": 2.441, "bond_order": 0.98, "charge": 0.28}, {"atoms": "Ge2–Ge1", "group": "GeH₃", "length_ang": 2.441, "bond_order": 0.98, "charge": 0.28, "angle_from_the_leaving_atom": 112}, {"atoms": "Ge2–Ge3", "group": "GeH₃", "length_ang": 2.44, "bond_order": 0.98, "charge": 0.29, "angle_from_the_leaving_atom": 108}, {"atoms": "Ge2–Ge4", "group": "GeH₃", "length_ang": 2.439, "bond_order": 0.98, "charge": 0.29, "angle_from_the_leaving_atom": 110}]}, {"point": "saddle 1", "what": "Between the two ends of its descents, Ge2–O6 forms, Ge5–O6 forms, Ge2–Ge5 breaks and O6–O7 breaks.", "unstable_mode_per_cm": "470i", "that_mode_mostly_changes": ["O6–O7", "Ge2–O6", "Ge5–O6"], "free_energy_at_25_C_kJ_per_mol": {"ωB97M-V": 174.1, "PBE0-D3(BJ)": 164.4, "r²SCAN-D4": 138.8, "LC-ωPBE-D3(BJ)": 196.4, "ωB97M-V in C-PCM": 179.6}, "energy_without_thermal_terms_by_ωB97M-V_kJ_per_mol": 116.3, "centre": "Ge2", "centre's_charge": -0.07, "centre's_neighbours": [{"atoms": "Ge2–Ge5", "group": "GeH₃(O), which leaves", "length_ang": 2.523, "bond_order": 0.81, "charge": 0.4}, {"atoms": "Ge2–Ge1", "group": "GeH₃", "length_ang": 2.447, "bond_order": 0.97, "charge": 0.27, "angle_from_the_leaving_atom": 103}, {"atoms": "Ge2–Ge3", "group": "GeH₃", "length_ang": 2.451, "bond_order": 0.96, "charge": 0.28, "angle_from_the_leaving_atom": 101}, {"atoms": "Ge2–Ge4", "group": "GeH₃", "length_ang": 2.435, "bond_order": 0.97, "charge": 0.3, "angle_from_the_leaving_atom": 129}, {"atoms": "Ge2–O6", "group": "O(Ge)(O)", "length_ang": 2.618, "bond_order": 0.15, "charge": -0.51, "hydrogen_bonds_accepted": 1, "angle_from_the_leaving_atom": 52}], "other_changing_bonds": [{"atoms": "Ge5–O6", "length_ang": 2.254, "bond_order": 0.24}, {"atoms": "O6–O7", "length_ang": 1.657, "bond_order": 0.74}]}, {"point": "the products' complex", "molecules": "Ge₅H₁₂O + 4 H₂O", "free_energy_at_25_C_kJ_per_mol": {"ωB97M-V": -319.1, "PBE0-D3(BJ)": -304.9, "r²SCAN-D4": -313.5, "LC-ωPBE-D3(BJ)": -318.3, "ωB97M-V in C-PCM": -298.8}, "energy_without_thermal_terms_by_ωB97M-V_kJ_per_mol": -372.6, "centre": "Ge2", "centre's_charge": 0.42, "centre's_neighbours": [{"atoms": "Ge2–Ge5", "group": "GeH₃(O), which leaves", "length_ang": 3.265, "bond_order": 0, "charge": 0.8}, {"atoms": "Ge2–Ge1", "group": "GeH₃", "length_ang": 2.45, "bond_order": 0.96, "charge": 0.27}, {"atoms": "Ge2–Ge3", "group": "GeH₃", "length_ang": 2.444, "bond_order": 0.97, "charge": 0.28}, {"atoms": "Ge2–Ge4", "group": "GeH₃", "length_ang": 2.45, "bond_order": 0.95, "charge": 0.27}, {"atoms": "Ge2–O6", "group": "O(Ge)", "length_ang": 1.857, "bond_order": 0.7, "charge": -0.88, "hydrogen_bonds_accepted": 2}], "imaginary_modes_counted_as_real_per_cm": ["7i"]}], "barrier": {"at_25_C_kJ_per_mol": {"ωB97M-V": 174.1, "PBE0-D3(BJ)": 164.4, "r²SCAN-D4": 138.8, "LC-ωPBE-D3(BJ)": 196.4, "ωB97M-V in C-PCM": 179.6}, "range_over_the_methods_kJ_per_mol": 57.6, "that_range_as_percent_of_ωB97M-V's_barrier": 33, "by_ωB97M-V_it_runs": "from the separate reactants to saddle 1", "its_parts_by_ωB97M-V_kJ_per_mol": {"energy_in_a_vacuum": 76.8, "the_continuum": 39.5, "zero_point_energy": 0.7, "thermal_enthalpy": -1.7, "minus_T_times_entropy": 58.7}, "the_same_rise_by_the_structures'_B3LYP-D4_kJ_per_mol": 166.5}, "rates": [{"celsius": 25, "barrier_by_ωB97M-V_kJ_per_mol": 174.1, "log10_of_the_rate_per_second_with_1_mol_per_L_of_etchant": {"ωB97M-V": -17.7, "PBE0-D3(BJ)": -16.0, "r²SCAN-D4": -11.5, "LC-ωPBE-D3(BJ)": -21.6, "ωB97M-V in C-PCM": -18.7}, "log10_of_the_dilute_rate_constant_from_the_separate_reactants_by_ωB97M-V_L_per_mol_s": -17.7}, {"celsius": 80, "barrier_by_ωB97M-V_kJ_per_mol": 185.2, "log10_of_the_rate_per_second_with_1_mol_per_L_of_etchant": {"ωB97M-V": -14.5, "PBE0-D3(BJ)": -13.1, "r²SCAN-D4": -9.3, "LC-ωPBE-D3(BJ)": -17.8, "ωB97M-V in C-PCM": -15.3}}], "rival_saddles": [{"between_the_same_states_as": "saddle 1", "point": "saddle 2", "what": "Between the two ends of its descents, Ge2–O7 forms, Ge5–O7 forms, Ge2–Ge5 breaks, O6–O7 breaks and H28 moves from O9 to O6.", "unstable_mode_per_cm": "538i", "that_mode_mostly_changes": ["O6–O7", "Ge2–O7", "Ge5–O7"], "free_energy_at_25_C_kJ_per_mol": {"ωB97M-V": 180.3, "PBE0-D3(BJ)": 154.1, "r²SCAN-D4": 111.9, "LC-ωPBE-D3(BJ)": 210.9, "ωB97M-V in C-PCM": 183.1}, "energy_without_thermal_terms_by_ωB97M-V_kJ_per_mol": 127.2, "centre": "Ge2", "centre's_charge": -0.02, "centre's_neighbours": [{"atoms": "Ge2–Ge5", "group": "GeH₃(O), which leaves", "length_ang": 2.617, "bond_order": 0.66, "charge": 0.42}, {"atoms": "Ge2–Ge1", "group": "GeH₃", "length_ang": 2.449, "bond_order": 0.96, "charge": 0.29, "angle_from_the_leaving_atom": 99}, {"atoms": "Ge2–Ge3", "group": "GeH₃", "length_ang": 2.453, "bond_order": 0.96, "charge": 0.3, "angle_from_the_leaving_atom": 96}, {"atoms": "Ge2–Ge4", "group": "GeH₃", "length_ang": 2.439, "bond_order": 0.97, "charge": 0.31, "angle_from_the_leaving_atom": 131}, {"atoms": "Ge2–O7", "group": "OH(Ge)(O)", "length_ang": 2.538, "bond_order": 0.21, "charge": -0.44, "hydrogen_bonds_accepted": 0, "angle_from_the_leaving_atom": 52}], "other_changing_bonds": [{"atoms": "Ge5–O7", "length_ang": 2.256, "bond_order": 0.28}, {"atoms": "O6–O7", "length_ang": 1.795, "bond_order": 0.64}]}], "net_reaction": {"about": "That bond's reaction with the neutral reagent, between separate molecules in the continuum with no explicit water, each at 1 mol/L but for water, which is pure. The path's own products may differ from these, as by taking up water. Against eight measured equilibria, ωB97M-V's net reactions are 28 kJ/mol (109%) too favourable for the four in which HF replaces a borate's OH, and 6 (47%) off on average for the rest.", "smiles": "OO + [GeH3][Ge]([GeH3])([GeH3])[GeH3] >> O + [GeH3][O][Ge]([GeH3])([GeH3])[GeH3]", "free_energy_at_25_C_kJ_per_mol": {"ωB97M-V": -328.9, "PBE0-D3(BJ)": -312.3, "r²SCAN-D4": -323.1, "LC-ωPBE-D3(BJ)": -325.6, "ωB97M-V in C-PCM": -322.5}, "energy_without_thermal_terms_by_ωB97M-V_kJ_per_mol": -340.6}, "starts_in_the_search": 13354, "doubts": ["Some of these results are doubtful; see the notes after them."], "series": ["Ge–GeH₃, with H or GeH₃ on the centre, in which what changes is the number of GeH₃ groups on the centre", "Ge–GeH₃, with OH or GeH₃ on the centre, in which what changes is the number of GeH₃ groups on the centre", "Ge–GeH₃, with F or GeH₃ on the centre, in which what changes is the number of GeH₃ groups on the centre", "Ge–GeH₃, with GeH₃ or OGeH₃ on the centre, in which what changes is the number of OGeH₃ groups on the centre", "Ge(GeH₃)₃–GeH₃ with each etchant"], "structures_ang": {"the separate cluster": ["Ge 1.900 -1.438 0.512", "Ge -0.003 -0.001 0.003", "Ge -2.070 -1.262 0.287", "Ge 0.167 0.778 -2.301", "Ge 0.001 1.920 1.503", "H 1.839 -1.941 1.971", "H 1.923 -2.671 -0.418", "H 3.230 -0.673 0.327", "H -2.196 -1.788 1.734", "H -2.112 -2.474 -0.669", "H -3.300 -0.376 -0.009", "H 0.114 -0.409 -3.287", "H -0.993 1.739 -2.645", "H 1.496 1.531 -2.528", "H 1.305 2.733 1.352", "H -1.187 2.859 1.193", "H -0.115 1.471 2.976"], "the reactants' complex": ["Ge 0.220 1.262 -1.327", "Ge -1.031 -0.829 -1.460", "Ge -2.426 -0.753 -3.460", "Ge 0.519 -2.703 -1.649", "Ge -2.477 -1.157 0.478", "O 3.509 0.684 1.717", "O 3.354 1.598 2.823", "O -0.477 1.477 2.331", "O 1.498 3.291 1.845", "O 1.177 -0.733 1.947", "H 0.702 1.665 -2.739", "H 1.460 1.136 -0.422", "H -0.668 2.403 -0.787", "H -1.563 -0.570 -4.728", "H -3.426 0.423 -3.393", "H -3.238 -2.058 -3.617", "H -0.238 -4.035 -1.833", "H 1.382 -2.822 -0.372", "H 1.473 -2.520 -2.850", "H -1.709 -1.762 1.671", "H -3.089 0.187 0.934", "H -3.637 -2.114 0.123", "H 2.704 0.109 1.795", "H 2.720 2.278 2.457", "H 0.023 0.644 2.172", "H -1.196 1.466 1.681", "H 1.603 3.365 0.883", "H 0.720 2.689 1.965", "H 0.973 -1.244 1.146", "H 1.137 -1.378 2.671"], "saddle 1": ["Ge 0.118 -2.621 -1.778", "Ge 0.055 -0.184 -1.559", "Ge -0.132 0.761 -3.812", "Ge -2.002 0.388 -0.388", "Ge 2.439 0.409 -0.985", "O 0.949 0.984 0.606", "O 1.184 1.788 2.036", "O -1.108 1.821 3.056", "O 0.768 -1.352 1.981", "O -1.202 -0.764 3.746", "H 0.110 -3.299 -0.387", "H 1.388 -3.090 -2.521", "H -1.112 -3.142 -2.555", "H -1.409 0.243 -4.511", "H -0.216 2.303 -3.762", "H 1.082 0.380 -4.688", "H -2.054 1.889 -0.031", "H -3.232 0.070 -1.274", "H -2.142 -0.427 0.913", "H 3.207 -0.371 0.101", "H 2.860 1.891 -1.059", "H 3.000 -0.204 -2.329", "H -1.243 0.870 3.332", "H 1.396 2.684 1.717", "H 0.212 1.836 2.443", "H -1.769 1.987 2.364", "H 0.559 -2.054 1.346", "H 0.832 -0.524 1.431", "H -2.022 -1.202 3.473", "H -0.515 -1.069 3.094"], "the products' complex": ["Ge -0.522 2.966 -1.804", "Ge -0.441 1.209 -0.098", "Ge 1.693 1.236 1.093", "Ge -2.422 1.196 1.344", "Ge -1.698 -0.917 -2.233", "O -0.459 -0.422 -0.985", "O -0.182 -2.419 0.919", "O 2.564 -2.749 0.455", "O 2.082 -1.116 -1.697", "O -0.448 -1.277 3.403", "H -0.373 4.340 -1.118", "H 0.628 2.790 -2.817", "H -1.863 2.940 -2.566", "H 2.861 1.351 0.092", "H 1.716 2.470 2.019", "H 1.895 -0.030 1.945", "H -2.938 -0.247 1.500", "H -2.083 1.764 2.737", "H -3.545 2.057 0.728", "H -1.358 -0.168 -3.531", "H -1.520 -2.435 -2.361", "H -3.079 -0.518 -1.687", "H 1.155 -0.842 -1.475", "H -0.333 -1.715 0.246", "H 3.022 -2.222 1.128", "H 0.777 -2.621 0.827", "H 2.600 -0.300 -1.625", "H 2.485 -2.145 -0.325", "H 0.138 -0.506 3.385", "H -0.352 -1.673 2.501"], "saddle 2": ["Ge 2.197 -0.068 2.311", "Ge 1.245 -1.194 0.355", "Ge 2.959 -2.372 -0.946", "Ge -0.407 -2.841 1.065", "Ge 1.049 0.852 -1.267", "O -2.557 -0.275 -1.291", "O -0.835 -0.292 -0.787", "O -2.145 3.371 0.460", "O -2.627 2.313 -2.001", "O -1.583 0.898 1.458", "H 1.094 0.704 3.068", "H 2.806 -1.110 3.274", "H 3.295 0.931 1.895", "H 3.540 -3.516 -0.088", "H 2.338 -2.979 -2.221", "H 4.100 -1.418 -1.352", "H 0.265 -3.927 1.935", "H -1.030 -3.520 -0.172", "H -1.528 -2.176 1.887", "H 0.333 2.145 -0.853", "H 0.835 0.481 -2.742", "H 2.578 1.117 -1.072", "H -2.420 -0.868 -2.049", "H -1.101 0.143 0.091", "H -2.324 3.062 -0.467", "H -1.349 3.920 0.391", "H -3.512 2.508 -2.341", "H -2.633 1.337 -1.794", "H -0.836 0.939 2.075", "H -1.749 1.836 1.180"]}, "notes_on_the_results": {"doubts": ["By PBE0-D3(BJ) and r²SCAN-D4, saddle 2 is lower than saddle 1, so their own lowest path would cross that one."]}, "run_times": ["search by a learned potential (OrbMol-v2) plus a model of solvation, 3 runs (30 atoms): 322 to 1,070 s each on 32 vCPUs (AMD EPYC).", "convergence of saddles, with the descents to their ends, by B3LYP-D4 in C-PCM water, in PySCF, 2 runs (30 atoms): 1,947 to 2,190 s each on 16 vCPUs (AMD EPYC, Intel Xeon).", "relaxation of the lowest candidates by B3LYP-D4 in C-PCM water, in PySCF, 2 runs (30 atoms): 807 to 957 s each on 16 vCPUs (AMD EPYC).", "vibrations by B3LYP-D4 in C-PCM water, in PySCF, 4 runs (30 atoms): 1,028 to 1,593 s each on 32 vCPUs (AMD EPYC, Intel Xeon).", "def2-TZVPD single points in PySCF, in four functionals in SMD water, and in ωB97M-V also in C-PCM and a vacuum, 4 runs (30 atoms): 845 to 1,260 s each on 8 vCPUs (AMD EPYC, Intel Xeon).", "search by a learned potential (OrbMol-v2) plus a model of solvation, 4 runs (13 to 18 atoms): 38 to 183 s each on 16 vCPUs (AMD EPYC).", "relaxation of the lowest candidates by B3LYP-D4 in C-PCM water, in PySCF, 2 runs (17 to 18 atoms): 110 to 352 s each on 8 vCPUs (AMD EPYC).", "vibrations by B3LYP-D4 in C-PCM water, in PySCF, 2 runs (17 to 18 atoms): 482 to 537 s each on 16 vCPUs (AMD EPYC).", "relaxation of the lowest candidates by B3LYP-D4 in C-PCM water, in PySCF, 3 runs (3 to 13 atoms): 17 to 130 s each on 4 vCPUs (AMD EPYC).", "vibrations by B3LYP-D4 in C-PCM water, in PySCF, 3 runs (3 to 13 atoms): 7 to 184 s each on 4 vCPUs (AMD EPYC, Intel Xeon).", "search by a learned potential (OrbMol-v2) plus a model of solvation, 2 runs (3 to 4 atoms): 10 to 60 s each on 4 vCPUs (AMD EPYC).", "def2-TZVPD single points in PySCF, in four functionals in SMD water, and in ωB97M-V also in C-PCM and a vacuum, 5 runs (3 to 18 atoms): 18 to 610 s each on 4 vCPUs (AMD EPYC, Intel Xeon)."]}